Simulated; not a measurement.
{"formula": "AuScO2", "space_group": "P6_3/mmc", "property": "electric field gradients and quadrupole couplings", "method": {"name": "r²SCAN", "program": "dft", "known_error": "These runs use's own PAW data, which differ from the ground state's."}, "notes": ["The gradients are for atoms at rest. Vzz is the tensor's principal value of largest size. A coupling is the size of eQVzz/h, for the isotope's tabulated quadrupole moment Q (Stone, IAEA, INDC(NDS)-0833, 2021).", "Spin–orbit coupling is left out, which can move the gradients at and beside Au. In our tests it moved some heavy elements' by next to nothing, and Bi's in Bi₂Se₃ by over half.", "The remaining notes are on the crystal's structure and ground state.", "In our tests on compounds of Rh, Ir, Pd, Pt or Au with oxygen or a halogen, the gap in r²SCAN was typically 30 to 50% narrower than HSE06's, which may itself be too wide.", "With spin–orbit coupling a gap in r²SCAN is usually too narrow, so it needn't be nearer the real one than the gap without."], "values": {"sites": {"Au": {"Vzz_1e21_V_per_m2": -28.0, "asymmetry": 0.0, "Vzz_axis": "along c (towards a neighbouring O)", "isotope": "197Au", "quadrupole_coupling_size_MHz": 370, "highest_NQR_line_MHz": 185}, "Sc": {"Vzz_1e21_V_per_m2": 4.54, "asymmetry": 0.0, "isotope": "45Sc", "quadrupole_coupling_size_MHz": 24.1, "highest_NQR_line_MHz": 5.17}, "O": {"Vzz_1e21_V_per_m2": 7.56, "asymmetry": 0.0, "isotope": "17O", "quadrupole_coupling_size_MHz": 4.68, "highest_NQR_line_MHz": 1.4}}}, "structure": {"cell": {"a": 3.236, "c": 12.168}, "sites": [["Au", "2c", "1/3", "2/3", 0.25], ["Sc", "2a", 0, 0, 0], ["O", "4f", "1/3", "2/3", 0.082]], "relaxed_in": "r²SCAN", "starting_structure": "a calculated one from the Materials Project"}, "ground_state": {"method": "r²SCAN", "program": "dft", "energy_above_hull_meV_per_atom": 17, "magnetic_order": "none"}, "notes_on_the_results": {"notes": ["By Löwdin's projections in the DFT code, Au's d orbitals hold 9.57 electrons, and dxy + dx²−y² − (dxz + dyz)/2 − dz² is +0.36, with z along the axis of Vzz. These counts move charge from anions to cations, so they compare only between sites with like neighbours, and to about 0.03 electron. A positive imbalance makes Vzz more positive, but uneven p orbitals, which aren't counted, often outweigh it.", "The gradient at Au is less sure than the known error says. Those of linear gold(I) were 11 to 38% too small, and those of square-planar gold(III) up to 1.9 mm/s off, most of all where the measured one is near zero."]}, "run_times": {"this_property": ["r²SCAN single point with electric field gradients (8 atoms, 432 k-points): 4 s on 4 vCPUs (AMD EPYC).", "r²SCAN single point (8 atoms, 432 k-points): 6 s on 4 vCPUs (AMD EPYC).", "Together these used 40 vCPU-seconds."]}}